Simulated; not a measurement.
{"material": "RuAl(110) on CaO(110) (rock salt structure)", "family": "metal films on oxides and halides", "design": {"metal": "RuAl(110)", "substrate": "CaO(110)"}, "interface": "RuAl(110) on CaO(110) (rock salt structure)", "metal_structure": "caesium chloride", "model": "A clean film on a clean face, at 0 K. It is strained to a common cell with at least six of its atoms to a layer, and never to a smaller one or a multiple of that, even where the two lattices match, so it usually meets the face at many different sites. The work of adhesion is the work to part them, or twice the metal's surface energy if that is less. The contact angle follows from it by the Young–Dupré equation.", "method": "r²SCAN+rVV10 with PAW at 450 eV, in the DFT code. The learned potential PET-MAD searched for the face's reconstruction and the film's placing, and DFT relaxed the lowest that it found, with the ceramic's lower half held and the film's outer layers rigid. There is no dipole correction. Each material's crystal and surface energy, and an insulator's band edges, were calculated once beforehand, and aren't among this design's timed runs.", "check_against_measurements": {"summary": "The work of adhesion was compared with published wetting, mostly read at second hand (Harding 1970, Ogino 1973, Li 1992, Gladkikh 2015, and others). Nearly all is of liquid drops, whose works were divided by 0.78, the median ratio of the liquids' measured tensions to the calculated surface energies. On 46 pairs, changes were 0.73 J/m² off, against 0.84 for predicting none, but changes of substrate alone were no better than predicting none, and Fe, Co and Ni on silica came out about 1 J/m² too low. So the least change is supported only for a change of metal. A single contact angle, fitted to all pairs, does better, at 0.60. Pairs that reacted in the laboratory were left out, though some are allowed here, such as Ti on MgO. The angle was not scored, and the height and the barrier are unchecked. Three pairs that were found later, on Y₂O₃ and BaTiO₃, were missed by 0.4 to 0.6 J/m², and leave those figures nearly as they are. Only 16 of the listed crystals were compared, so the rest are unchecked, as are films of Sb, Bi and compounds.", "properties": {"work of adhesion": {"bar": "missed, with an error in a change of 0.73 J/m² where at most 0.45 was allowed, and 73% of signs right where 80% were needed", "least_change_taken_as_resolved": "0.8 J/m²"}}, "failed": {"a work of adhesion's change between two substrates": "an error in a change of 0.68 J/m², against a bar of 0.45 and 0.60 for predicting no change"}}, "warnings": ["The film is perfectly ordered, and none of its elements is let gather at a face. Its contact angle is only formal."], "work_of_adhesion_J_per_m2": 1.72, "work_to_part_J_per_m2": 1.72, "work_to_part_before_sides_relax_J_per_m2": 2.49, "work_to_part_by_PET_MAD_J_per_m2": 1.42, "given_back_as_sides_relax_J_per_m2": {"film": 0.65, "ceramic": 0.13}, "contact_angle_degrees": 111, "metal_surface_energy_J_per_m2": 2.7, "ceramic_surface_energy_mean_of_both_faces_J_per_m2": 1.89, "first_layer_above_highest_ceramic_atom_angstrom": 2.32, "first_layer_to_nearest_ceramic_atom": {"Al–Ca": {"least_angstrom": 2.89, "mean_angstrom": 3.03, "film_atoms": 4, "film_atoms_near_the_least": 4, "near_means_within_angstrom": 0.35}, "Al–O": {"least_angstrom": 1.9, "mean_angstrom": 2.8, "film_atoms": 4, "film_atoms_near_the_least": 2, "near_means_within_angstrom": 0.35}, "Ru–Ca": {"least_angstrom": 2.71, "mean_angstrom": 3.22, "film_atoms": 4, "film_atoms_near_the_least": 1, "near_means_within_angstrom": 0.35}, "Ru–O": {"least_angstrom": 2.24, "mean_angstrom": 3.17, "film_atoms": 4, "film_atoms_near_the_least": 1, "near_means_within_angstrom": 0.35}}, "in_the_top_angstrom_of_a_cell_of_the_bare_face": "1 Ca and 1 O", "area_angstrom2": 48.5, "film_principal_strains": [-0.0168, -0.0168], "angle_as_laid_between_film_shortest_in_plane_bond_and_face_shortest_repeat_degrees": 0.0, "k_mesh": [4, 3, 1], "electron_barrier_with_HSE06_edges_eV": 1.86, "ceramic_HSE06_gap_on_its_mesh_eV": 5.31, "barrier_range_over_the_middle_atoms_eV": 0.53, "barrier_definition": "The bulk's HSE06 conduction edge, lined up on the electrostatic potential at the slab's middle atoms, less the slab's r²SCAN+rVV10 Fermi level. The range is the span of those atoms' line-ups. That span is between single sites of a thin, relaxed slab, and isn't the mean's error. In 173 test designs the innermost atoms alone moved the mean by at most about 0.25 eV.", "bulk_HSE06_and_r2SCAN_edges_seconds_on_16_CPUs": 8, "crystals": ["RuAl is indexed in Pm-3m, with a = 2.977 Å, as DFT relaxed it. It started from the Crystallography Open Database's entry 1527371, which PET-MAD relaxed first."], "structure_relaxed_by_PET_MAD": {"cell_angstrom": [[3.38, 4.78, 0.0], [-6.76, 4.78, 0.0], [0.0, 0.0, 26.453]], "elements": ["Ca", "Ca", "Ca", "O", "O", "O", "Ca", "Ca", "Ca", "O", "O", "O", "Ca", "Ca", "Ca", "O", "O", "O", "Ca", "Ca", "Ca", "O", "O", "O", "Ca", "Ca", "Ca", "O", "O", "O", "Al", "Al", "Al", "Al", "Ru", "Ru", "Ru", "Ru", "Al", "Al", "Al", "Al", "Ru", "Ru", "Ru", "Ru", "Al", "Al", "Al", "Al", "Ru", "Ru", "Ru", "Ru", "Al", "Al", "Al", "Al", "Ru", "Ru", "Ru", "Ru"], "positions_angstrom": [[-1.693, 7.17, 5.5], [1.687, 2.391, 5.5], [-1.693, 2.391, 5.5], [-1.689, 4.779, 5.531], [-5.069, 4.779, 5.531], [1.691, 4.779, 5.531], [-3.379, 4.778, 7.042], [-3.379, 9.558, 7.042], [0.001, 4.778, 7.042], [-3.38, 7.17, 7.043], [-0.001, 2.39, 7.043], [-0.001, 7.17, 7.043], [-1.69, 7.17, 8.796], [1.69, 2.39, 8.796], [-1.69, 2.39, 8.796], [-1.69, 4.78, 8.796], [-5.07, 4.78, 8.796], [1.69, 4.78, 8.796], [-3.386, 4.774, 10.468], [-6.751, 4.788, 10.468], [0.003, 4.781, 10.546], [-3.381, 7.171, 10.445], [-0.002, 2.415, 10.499], [-0.001, 7.147, 10.5], [-1.743, 7.256, 12.081], [1.743, 2.305, 12.08], [-1.69, 2.394, 12.113], [-1.824, 4.806, 12.205], [-5.072, 4.781, 12.086], [1.817, 4.757, 12.202], [-2.481, 4.815, 13.983], [-5.936, 7.138, 14.785], [-0.802, 7.206, 14.782], [-4.271, 9.529, 13.975], [-3.37, 7.175, 14.656], [0.008, 4.78, 14.57], [-5.066, 4.781, 14.298], [-1.677, 2.392, 14.767], [-4.262, 5.954, 16.697], [-0.786, 3.608, 16.757], [-2.476, 8.388, 16.7], [0.806, 5.955, 16.755], [-1.729, 5.956, 16.708], [-5.009, 8.387, 16.71], [-3.34, 3.638, 16.724], [-6.777, 5.926, 16.726], [-2.524, 4.78, 18.848], [-5.904, 7.17, 18.848], [-0.834, 7.17, 18.848], [-4.214, 9.56, 18.848], [-3.369, 7.17, 18.848], [0.011, 4.78, 18.848], [-5.059, 4.78, 18.848], [-1.679, 2.39, 18.848], [-4.214, 5.975, 20.953], [-0.834, 3.585, 20.953], [-2.524, 8.365, 20.953], [0.856, 5.975, 20.953], [-1.679, 5.975, 20.953], [-5.059, 8.365, 20.953], [-3.369, 3.585, 20.953], [-6.749, 5.975, 20.953]]}, "structure_relaxed_by_DFT": {"cell_angstrom": [[3.38, 4.78, 0.0], [-6.76, 4.78, 0.0], [0.0, 0.0, 26.453]], "elements": ["Ca", "Ca", "Ca", "O", "O", "O", "Ca", "Ca", "Ca", "O", "O", "O", "Ca", "Ca", "Ca", "O", "O", "O", "Ca", "Ca", "Ca", "O", "O", "O", "Ca", "Ca", "Ca", "O", "O", "O", "Al", "Al", "Al", "Al", "Ru", "Ru", "Ru", "Ru", "Al", "Al", "Al", "Al", "Ru", "Ru", "Ru", "Ru", "Al", "Al", "Al", "Al", "Ru", "Ru", "Ru", "Ru", "Al", "Al", "Al", "Al", "Ru", "Ru", "Ru", "Ru"], "positions_angstrom": [[-1.693, 7.17, 5.5], [1.687, 2.391, 5.5], [-1.693, 2.391, 5.5], [-1.689, 4.779, 5.531], [-5.069, 4.779, 5.531], [1.691, 4.779, 5.531], [-3.379, 4.778, 7.042], [-3.379, 9.558, 7.042], [0.001, 4.778, 7.042], [-3.38, 7.17, 7.043], [-0.001, 2.39, 7.043], [-0.001, 7.17, 7.043], [-1.69, 7.17, 8.796], [1.69, 2.39, 8.796], [-1.69, 2.39, 8.796], [-1.69, 4.78, 8.796], [-5.07, 4.78, 8.796], [1.69, 4.78, 8.796], [-3.391, 4.775, 10.459], [-6.748, 4.785, 10.459], [0.0, 4.78, 10.551], [-3.38, 7.17, 10.431], [0.001, 2.415, 10.491], [-0.0, 7.145, 10.491], [-1.744, 7.249, 12.066], [1.745, 2.312, 12.066], [-1.69, 2.39, 12.097], [-1.844, 4.81, 12.178], [-5.068, 4.781, 12.044], [1.847, 4.751, 12.18], [-2.456, 4.812, 13.975], [-5.932, 7.124, 14.809], [-0.81, 7.216, 14.807], [-4.294, 9.532, 13.976], [-3.372, 7.173, 14.678], [0.006, 4.78, 14.684], [-5.064, 4.779, 14.28], [-1.681, 2.392, 14.804], [-4.281, 5.966, 16.747], [-0.778, 3.585, 16.829], [-2.462, 8.375, 16.748], [0.795, 5.977, 16.828], [-1.729, 5.937, 16.737], [-5.013, 8.404, 16.737], [-3.328, 3.653, 16.746], [-6.795, 5.909, 16.747], [-2.526, 4.781, 18.874], [-5.906, 7.171, 18.874], [-0.836, 7.171, 18.874], [-4.216, 9.561, 18.874], [-3.371, 7.171, 18.874], [0.008, 4.781, 18.874], [-5.061, 4.781, 18.874], [-1.681, 2.392, 18.874], [-4.216, 5.976, 20.979], [-0.836, 3.586, 20.979], [-2.526, 8.366, 20.979], [0.854, 5.976, 20.979], [-1.681, 5.976, 20.979], [-5.061, 8.366, 20.979], [-3.371, 3.586, 20.979], [-6.751, 5.976, 20.979]]}, "run_times": ["search of a film's placings with PET-MAD (62 atoms): 59 s on 16 vCPUs (AMD EPYC).", "r²SCAN+rVV10 relaxation of a slab, 5 runs (30 to 62 atoms): 39 to 138 s each on 16 vCPUs (AMD EPYC, Intel Xeon).", "r²SCAN+rVV10 levels of a slab (62 atoms): 68 s on 16 vCPUs (Intel Xeon)."]}